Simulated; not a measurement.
{"material": "amorphous Dy₀.₇La₀.₃O₁.₅ on 4H-SiC", "family": "amorphous insulators on GaN and silicon carbide", "design": {"channel": "4H-SiC", "host": "Dy", "guest": "La", "share": 0.3, "nitrogen": 0}, "what": "one periodic stack of partly crystallised Dy₀.₇La₀.₃O₁.₅ and 4H-SiC(0001), with two interfaces", "formula": "Dy25La11C120H24O66Si120", "method": "Quenched from the melt with the learned potential PET-MAD, and partly relaxed in r²SCAN (our DFT code) with the channel's inner planes held. The barriers use this stack's line-up, HSE06 edges for the channel, and dielectric-dependent PBE0 edges for the vibrating glass. The channel is two mirrored halves, whose backs are capped with hydrogen and face each other across a gap.", "check_against_measurements": {"summary": "Barriers for holes were compared with 18 photoemission values from three groups, mostly of simple oxides on GaN. A change of insulator within one group's values was 0.63 eV off, against 1.03 eV for predicting no change, but among the metal oxides alone it was hardly better than predicting no change. Barriers for electrons failed the same check (1.6 eV off, no better than no change), and oxynitrides, the interface's own dipole and the other properties are unchecked.", "properties": {"barrier for holes": {"bar": "missed, with an error in a change of 0.63 eV, where 0.5 was allowed and predicting no change gives 1.03", "least_change_taken_as_resolved": "0.65 eV"}}, "failed": {"barrier for electrons": "an error in a change of 1.63 eV, against a bar of 0.50 and 1.60 for predicting no change"}}, "known_limit": "Against 12 measured cases on GaN and SiC, ten of this method's conduction edges were within about 0.8 eV, as often high as low. MgO's was about 3 eV too low, and that of an oxide of Al and Ti 1.5 eV too high. So a change in the barrier for electrons between insulators was no better than predicting none. Where our DFT code holds a lanthanide's 4f shell in the core, it uses pslibrary's PAW files with an added f projector. That projector was set by agreement with VASP, so a repeat in VASP isn't wholly independent.", "caveats": ["The learned potential treated Dy as Y. DFT has Dy with its 4f shell in the core, so the edges leave out any 4f levels.", "By our own rule, a cell is partly crystallised if its cations' strongest Bragg peak is over half a perfect crystal's. Glassy ones have 0.15 to 0.4 of it, and some lie between.", "The hybrid's gaps of these glasses can miss those of real films by about 2 eV either way. Silica's is 9.9 eV against a measured 8.9 (Afanas'ev and Stesmans, 2000), and MgO's barriers on GaN are 2.3 eV for holes and 0.1 for electrons, against a measured 1.2 and 2.8 (Supardan and colleagues, 2019)."], "caution": "Some of these results are doubtful; see the notes after them.", "quench_ps": 13.8, "partly_crystallised": true, "strongest_bragg_peak_of_the_cations": 0.713, "barriers_ev": {"electrons": -0.406, "holes": 2.736}, "r2scan_gap_at_one_k_point_ev": 1.95, "largest_force_left_ev_angstrom": 0.075, "structure_from_learned_potential": {"lattice_angstrom": [[9.228, 5.328, 0.0], [-9.228, 5.328, 0.0], [0.0, 0.0, 45.324]], "sites_fractional": [["Si", 0.9994, 0.4981, 0.6039], ["Si", 0.1661, 0.8341, 0.6044], ["Si", 0.0001, 0.0006, 0.6059], ["Si", 0.1677, 0.3393, 0.6035], ["Si", 0.3352, 0.6719, 0.6026], ["Si", 0.3336, 0.1734, 0.6055], ["Si", 0.497, 0.5048, 0.6046], ["Si", 0.6668, 0.8376, 0.6049], ["Si", 0.4991, 0.0051, 0.6057], ["Si", 0.6665, 0.3396, 0.605], ["Si", 0.836, 0.6703, 0.605], ["Si", 0.8372, 0.1675, 0.6045], ["C", 0.1656, 0.6677, 0.5904], ["C", 0.3333, 0.0043, 0.5917], ["C", 0.1659, 0.1691, 0.5915], ["C", 0.3335, 0.5042, 0.5895], ["C", 0.5022, 0.8406, 0.5906], ["C", 0.4996, 0.3379, 0.5911], ["C", 0.6674, 0.6699, 0.5916], ["C", 0.8346, 0.0007, 0.5909], ["C", 0.668, 0.1704, 0.5922], ["C", 0.8338, 0.5027, 0.5909], ["C", 0.0012, 0.8362, 0.5909], ["C", 0.9996, 0.3336, 0.5898], ["Si", 0.1661, 0.6667, 0.5489], ["Si", 0.3334, 0.0008, 0.5495], ["Si", 0.1663, 0.1666, 0.5495], ["Si", 0.3334, 0.5005, 0.5485], ["Si", 0.5007, 0.8351, 0.549], ["Si", 0.4998, 0.3341, 0.5493], ["Si", 0.6668, 0.6672, 0.5495], ["Si", 0.8337, 0.9999, 0.5492], ["Si", 0.6667, 0.1671, 0.5497], ["Si", 0.8332, 0.5004, 0.5492], ["Si", 0.0001, 0.8339, 0.5493], ["Si", 0.9997, 0.3332, 0.5487], ["C", 0.1667, 0.5, 0.5353], ["C", 0.3333, 0.8333, 0.5353], ["C", 0.1667, 1.0, 0.5353], ["C", 0.3333, 0.3333, 0.5353], ["C", 0.5, 0.6667, 0.5353], ["C", 0.5, 0.1667, 0.5353], ["C", 0.6667, 0.5, 0.5353], ["C", 0.8333, 0.8333, 0.5353], ["C", 0.6667, 1.0, 0.5353], ["C", 0.8333, 0.3333, 0.5353], ["C", 0.0, 0.6667, 0.5353], ["C", 0.0, 0.1667, 0.5353], ["Si", 0.1667, 0.5, 0.4935], ["Si", 0.3333, 0.8333, 0.4935], ["Si", 0.1667, 1.0, 0.4935], ["Si", 0.3333, 0.3333, 0.4935], ["Si", 0.5, 0.6667, 0.4935], ["Si", 0.5, 0.1667, 0.4935], ["Si", 0.6667, 0.5, 0.4935], ["Si", 0.8333, 0.8333, 0.4935], ["Si", 0.6667, 1.0, 0.4935], ["Si", 0.8333, 0.3333, 0.4935], ["Si", 0.0, 0.6667, 0.4935], ["Si", 0.0, 0.1667, 0.4935], ["C", 0.1667, 0.6667, 0.4796], ["C", 0.3333, 0.0, 0.4796], ["C", 0.1667, 0.1667, 0.4796], ["C", 0.3333, 0.5, 0.4796], ["C", 0.5, 0.8333, 0.4796], ["C", 0.5, 0.3333, 0.4796], ["C", 0.6667, 0.6667, 0.4796], ["C", 0.8333, 0.0, 0.4796], ["C", 0.6667, 0.1667, 0.4796], ["C", 0.8333, 0.5, 0.4796], ["C", 0.0, 0.8333, 0.4796], ["C", 0.0, 0.3333, 0.4796], ["Si", 0.1667, 0.6667, 0.438], ["Si", 0.3333, 0.0, 0.438], ["Si", 0.1667, 0.1667, 0.438], ["Si", 0.3333, 0.5, 0.438], ["Si", 0.5, 0.8333, 0.438], ["Si", 0.5, 0.3333, 0.438], ["Si", 0.6667, 0.6667, 0.438], ["Si", 0.8333, 0.0, 0.438], ["Si", 0.6667, 0.1667, 0.438], ["Si", 0.8333, 0.5, 0.438], ["Si", 0.0, 0.8333, 0.438], ["Si", 0.0, 0.3333, 0.438], ["C", 1.0, 0.5, 0.4242], ["C", 0.1667, 0.8333, 0.4242], ["C", 0.0, 0.0, 0.4242], ["C", 0.1667, 0.3333, 0.4242], ["C", 0.3333, 0.6667, 0.4242], ["C", 0.3333, 0.1667, 0.4242], ["C", 0.5, 0.5, 0.4242], ["C", 0.6667, 0.8333, 0.4242], ["C", 0.5, 1.0, 0.4242], ["C", 0.6667, 0.3333, 0.4242], ["C", 0.8333, 0.6667, 0.4242], ["C", 0.8333, 0.1667, 0.4242], ["Si", 1.0, 0.5, 0.3824], ["Si", 0.1667, 0.8333, 0.3824], ["Si", 0.0, 0.0, 0.3824], ["Si", 0.1667, 0.3333, 0.3824], ["Si", 0.3333, 0.6667, 0.3824], ["Si", 0.3333, 0.1667, 0.3824], ["Si", 0.5, 0.5, 0.3824], ["Si", 0.6667, 0.8333, 0.3824], ["Si", 0.5, 1.0, 0.3824], ["Si", 0.6667, 0.3333, 0.3824], ["Si", 0.8333, 0.6667, 0.3824], ["Si", 0.8333, 0.1667, 0.3824], ["C", 0.1667, 0.6667, 0.3685], ["C", 0.3333, 0.0, 0.3685], ["C", 0.1667, 0.1667, 0.3685], ["C", 0.3333, 0.5, 0.3685], ["C", 0.5, 0.8333, 0.3685], ["C", 0.5, 0.3333, 0.3685], ["C", 0.6667, 0.6667, 0.3685], ["C", 0.8333, 0.0, 0.3685], ["C", 0.6667, 0.1667, 0.3685], ["C", 0.8333, 0.5, 0.3685], ["C", 0.0, 0.8333, 0.3685], ["C", 0.0, 0.3333, 0.3685], ["H", 0.1667, 0.6667, 0.3449], ["H", 0.3333, 0.0, 0.3449], ["H", 0.1667, 0.1667, 0.3449], ["H", 0.3333, 0.5, 0.3449], ["H", 0.5, 0.8333, 0.3449], ["H", 0.5, 0.3333, 0.3449], ["H", 0.6667, 0.6667, 0.3449], ["H", 0.8333, 0.0, 0.3449], ["H", 0.6667, 0.1667, 0.3449], ["H", 0.8333, 0.5, 0.3449], ["H", 0.0, 0.8333, 0.3449], ["H", 0.0, 0.3333, 0.3449], ["Si", 0.9942, 0.495, 0.9999], ["Si", 0.1606, 0.831, 0.9987], ["Si", 0.0014, 0.0051, 0.9983], ["Si", 0.1728, 0.3439, 0.999], ["Si", 0.3319, 0.679, 0.0001], ["Si", 0.3349, 0.166, 0.998], ["Si", 0.5011, 0.5026, 0.9998], ["Si", 0.6613, 0.8311, 0.9991], ["Si", 0.5137, 0.01, 0.0007], ["Si", 0.6666, 0.3382, 0.0014], ["Si", 0.8336, 0.6684, 0.9994], ["Si", 0.8404, 0.1689, 0.9997], ["C", 0.1607, 0.666, 0.0136], ["C", 0.3352, 0.999, 0.012], ["C", 0.1696, 0.1712, 0.012], ["C", 0.3371, 0.51, 0.0131], ["C", 0.5017, 0.8387, 0.0144], ["C", 0.4971, 0.3335, 0.0139], ["C", 0.667, 0.6678, 0.0136], ["C", 0.8321, 0.9987, 0.013], ["C", 0.6755, 0.1749, 0.0145], ["C", 0.8331, 0.5033, 0.0144], ["C", 0.9996, 0.8377, 0.0131], ["C", 0.0034, 0.3346, 0.0142], ["Si", 0.1654, 0.6665, 0.0553], ["Si", 0.3334, 0.9996, 0.0547], ["Si", 0.1672, 0.1674, 0.0546], ["Si", 0.3339, 0.5019, 0.0551], ["Si", 0.5004, 0.8341, 0.0557], ["Si", 0.4989, 0.3331, 0.0555], ["Si", 0.6668, 0.6669, 0.0553], ["Si", 0.8331, 0.9995, 0.055], ["Si", 0.6685, 0.1681, 0.0558], ["Si", 0.8334, 0.5008, 0.0557], ["Si", 0.9999, 0.8343, 0.0551], ["Si", 0.0006, 0.3334, 0.0555], ["C", 0.1667, 0.5, 0.0693], ["C", 0.3333, 0.8333, 0.0693], ["C", 0.1667, 1.0, 0.0693], ["C", 0.3333, 0.3333, 0.0693], ["C", 0.5, 0.6667, 0.0693], ["C", 0.5, 0.1667, 0.0693], ["C", 0.6667, 0.5, 0.0693], ["C", 0.8333, 0.8333, 0.0693], ["C", 0.6667, 1.0, 0.0693], ["C", 0.8333, 0.3333, 0.0693], ["C", 0.0, 0.6667, 0.0693], ["C", 0.0, 0.1667, 0.0693], ["Si", 0.1667, 0.5, 0.1111], ["Si", 0.3333, 0.8333, 0.1111], ["Si", 0.1667, 1.0, 0.1111], ["Si", 0.3333, 0.3333, 0.1111], ["Si", 0.5, 0.6667, 0.1111], ["Si", 0.5, 0.1667, 0.1111], ["Si", 0.6667, 0.5, 0.1111], ["Si", 0.8333, 0.8333, 0.1111], ["Si", 0.6667, 1.0, 0.1111], ["Si", 0.8333, 0.3333, 0.1111], ["Si", 0.0, 0.6667, 0.1111], ["Si", 0.0, 0.1667, 0.1111], ["C", 0.1667, 0.6667, 0.125], ["C", 0.3333, 0.0, 0.125], ["C", 0.1667, 0.1667, 0.125], ["C", 0.3333, 0.5, 0.125], ["C", 0.5, 0.8333, 0.125], ["C", 0.5, 0.3333, 0.125], ["C", 0.6667, 0.6667, 0.125], ["C", 0.8333, 0.0, 0.125], ["C", 0.6667, 0.1667, 0.125], ["C", 0.8333, 0.5, 0.125], ["C", 0.0, 0.8333, 0.125], ["C", 0.0, 0.3333, 0.125], ["Si", 0.1667, 0.6667, 0.1667], ["Si", 0.3333, 0.0, 0.1667], ["Si", 0.1667, 0.1667, 0.1667], ["Si", 0.3333, 0.5, 0.1667], ["Si", 0.5, 0.8333, 0.1667], ["Si", 0.5, 0.3333, 0.1667], ["Si", 0.6667, 0.6667, 0.1667], ["Si", 0.8333, 0.0, 0.1667], ["Si", 0.6667, 0.1667, 0.1667], ["Si", 0.8333, 0.5, 0.1667], ["Si", 0.0, 0.8333, 0.1667], ["Si", 0.0, 0.3333, 0.1667], ["C", 1.0, 0.5, 0.1804], ["C", 0.1667, 0.8333, 0.1804], ["C", 0.0, 0.0, 0.1804], ["C", 0.1667, 0.3333, 0.1804], ["C", 0.3333, 0.6667, 0.1804], ["C", 0.3333, 0.1667, 0.1804], ["C", 0.5, 0.5, 0.1804], ["C", 0.6667, 0.8333, 0.1804], ["C", 0.5, 1.0, 0.1804], ["C", 0.6667, 0.3333, 0.1804], ["C", 0.8333, 0.6667, 0.1804], ["C", 0.8333, 0.1667, 0.1804], ["Si", 1.0, 0.5, 0.2222], ["Si", 0.1667, 0.8333, 0.2222], ["Si", 0.0, 0.0, 0.2222], ["Si", 0.1667, 0.3333, 0.2222], ["Si", 0.3333, 0.6667, 0.2222], ["Si", 0.3333, 0.1667, 0.2222], ["Si", 0.5, 0.5, 0.2222], ["Si", 0.6667, 0.8333, 0.2222], ["Si", 0.5, 1.0, 0.2222], ["Si", 0.6667, 0.3333, 0.2222], ["Si", 0.8333, 0.6667, 0.2222], ["Si", 0.8333, 0.1667, 0.2222], ["C", 0.1667, 0.6667, 0.2361], ["C", 0.3333, 0.0, 0.2361], ["C", 0.1667, 0.1667, 0.2361], ["C", 0.3333, 0.5, 0.2361], ["C", 0.5, 0.8333, 0.2361], ["C", 0.5, 0.3333, 0.2361], ["C", 0.6667, 0.6667, 0.2361], ["C", 0.8333, 0.0, 0.2361], ["C", 0.6667, 0.1667, 0.2361], ["C", 0.8333, 0.5, 0.2361], ["C", 0.0, 0.8333, 0.2361], ["C", 0.0, 0.3333, 0.2361], ["H", 0.1667, 0.6667, 0.2597], ["H", 0.3333, 0.0, 0.2597], ["H", 0.1667, 0.1667, 0.2597], ["H", 0.3333, 0.5, 0.2597], ["H", 0.5, 0.8333, 0.2597], ["H", 0.5, 0.3333, 0.2597], ["H", 0.6667, 0.6667, 0.2597], ["H", 0.8333, 0.0, 0.2597], ["H", 0.6667, 0.1667, 0.2597], ["H", 0.8333, 0.5, 0.2597], ["H", 0.0, 0.8333, 0.2597], ["H", 0.0, 0.3333, 0.2597], ["O", 0.3119, 0.5765, 0.7531], ["O", 0.8663, 0.0057, 0.9016], ["O", 0.3451, 0.6804, 0.6382], ["Dy", 0.2378, 0.9773, 0.8055], ["La", 0.3995, 0.6006, 0.9316], ["O", 0.0949, 0.8233, 0.7722], ["O", 0.3356, 0.1806, 0.6419], ["O", 0.605, 0.022, 0.8492], ["O", 0.0804, 0.2052, 0.8577], ["O", 0.4864, 0.161, 0.6986], ["O", 0.3339, 0.8228, 0.8157], ["O", 0.8563, 0.1702, 0.9634], ["O", 0.9248, 0.7748, 0.8981], ["Dy", 0.2821, 0.7924, 0.8636], ["O", 0.4888, 0.168, 0.8074], ["O", 0.1827, 0.3628, 0.9631], ["O", 0.6177, 0.684, 0.9027], ["O", 0.432, 0.8201, 0.8997], ["Dy", 0.5311, 0.4097, 0.8022], ["Dy", 0.4983, 0.8418, 0.6718], ["O", 0.5272, 0.6577, 0.6943], ["La", 0.7247, 0.2168, 0.6743], ["La", 0.5318, 0.3995, 0.6779], ["O", 0.8491, 0.1646, 0.6406], ["O", 0.2932, 0.3431, 0.8073], ["Dy", 0.5881, 0.2185, 0.86], ["O", 0.5332, 0.1585, 0.9076], ["O", 0.731, 0.9514, 0.7809], ["Dy", 0.0107, 0.4101, 0.8639], ["La", 0.3096, 0.5887, 0.806], ["La", 0.982, 0.6186, 0.9279], ["Dy", 0.863, 0.407, 0.7941], ["Dy", 0.0401, 0.2074, 0.9318], ["Dy", 0.2916, 0.0075, 0.6713], ["O", 0.0449, 0.172, 0.7596], ["O", 0.6538, 0.9787, 0.7061], ["O", 0.2226, 0.9651, 0.8563], ["O", 0.2657, 0.3217, 0.6953], ["O", 0.7721, 0.5592, 0.6963], ["O", 0.9455, 0.3236, 0.9078], ["O", 0.5425, 0.3889, 0.7501], ["La", 0.1949, 0.7212, 0.7428], ["O", 0.6424, 0.8127, 0.9632], ["O", 0.5491, 0.033, 0.9649], ["Dy", 0.7786, 0.5646, 0.7444], ["O", 0.4934, 0.0084, 0.6431], ["O", 0.051, 0.4028, 0.8112], ["O", 0.7706, 0.8074, 0.8486], ["Dy", 0.4931, 0.1507, 0.7474], ["O", 0.1656, 0.8305, 0.6407], ["Dy", 0.0065, 0.9592, 0.8658], ["Dy", 0.5744, 0.0064, 0.8011], ["O", 0.4825, 0.5067, 0.6406], ["O", 0.5337, 0.4035, 0.8521], ["O", 0.8012, 0.3578, 0.8425], ["La", 0.5581, 0.7647, 0.7441], ["O", 0.6597, 0.3408, 0.9654], ["La", 0.0116, 0.6381, 0.6742], ["O", 0.0768, 0.6265, 0.8786], ["O", 0.9965, 0.4873, 0.6398], ["O", 0.278, 0.1143, 0.7589], ["Dy", 0.0571, 0.1959, 0.8082], ["O", 0.9429, 0.0141, 0.7058], ["O", 0.838, 0.6712, 0.9632], ["O", 0.5474, 0.6358, 0.7933], ["O", 0.7671, 0.5561, 0.796], ["O", 0.1467, 0.822, 0.9624], ["O", 0.6621, 0.3454, 0.6412], ["Dy", 0.3108, 0.3638, 0.8629], ["O", 0.7288, 0.447, 0.9073], ["O", 0.1227, 0.8697, 0.705], ["O", 0.3306, 0.71, 0.9644], ["Dy", 0.7268, 0.5997, 0.8759], ["O", 0.9954, 0.9969, 0.6424], ["La", 0.285, 0.3405, 0.7457], ["Dy", 0.0351, 0.182, 0.6717], ["O", 0.9283, 0.2753, 0.7004], ["O", 0.9715, 0.4735, 0.9645], ["Dy", 0.6553, 0.89, 0.8792], ["Dy", 0.7471, 0.251, 0.9353], ["La", 0.7976, 0.8031, 0.6779], ["O", 0.5, 0.498, 0.9635], ["O", 0.1699, 0.3513, 0.6393], ["Dy", 0.4971, 0.3355, 0.9332], ["O", 0.3157, 0.3476, 0.9093], ["O", 0.2771, 0.5468, 0.8572], ["O", 0.3443, 0.1578, 0.9616], ["O", 0.9561, 0.524, 0.7512], ["Dy", 0.7919, 0.7905, 0.8], ["Dy", 0.0514, 0.9588, 0.742], ["Dy", 0.3011, 0.5213, 0.6717], ["O", 0.7198, 0.2088, 0.7672], ["Dy", 0.8406, 0.1214, 0.7378], ["O", 0.8473, 0.6773, 0.641], ["Dy", 0.8181, 0.8314, 0.9364], ["La", 0.3622, 0.9458, 0.9363], ["O", 0.4431, 0.9206, 0.758], ["O", 0.2735, 0.7043, 0.6931], ["O", 0.6641, 0.8432, 0.6412], ["O", 0.9978, 0.0121, 0.9616], ["O", 0.8052, 0.7784, 0.7472], ["O", 0.0221, 0.9758, 0.8141]]}, "structure_after_r2scan": {"lattice_angstrom": [[9.228, 5.328, 0.0], [-9.228, 5.328, 0.0], [0.0, 0.0, 45.324]], "sites_fractional": [["Si", 0.9978, 0.4946, 0.6041], ["Si", 0.1652, 0.8307, 0.6044], ["Si", 0.9988, 0.997, 0.6059], ["Si", 0.1666, 0.336, 0.6036], ["Si", 0.3337, 0.6678, 0.603], ["Si", 0.3321, 0.1697, 0.6056], ["Si", 0.4957, 0.5012, 0.6046], ["Si", 0.6656, 0.834, 0.605], ["Si", 0.498, 0.0013, 0.6058], ["Si", 0.6656, 0.3363, 0.6049], ["Si", 0.8349, 0.667, 0.6051], ["Si", 0.8371, 0.1643, 0.6043], ["C", 0.1648, 0.6647, 0.5907], ["C", 0.3325, 0.0013, 0.5918], ["C", 0.1649, 0.1662, 0.5916], ["C", 0.3325, 0.501, 0.5897], ["C", 0.5008, 0.8368, 0.5909], ["C", 0.4986, 0.3346, 0.5913], ["C", 0.6663, 0.6668, 0.5918], ["C", 0.8333, 0.9973, 0.5909], ["C", 0.6674, 0.1673, 0.5925], ["C", 0.8328, 0.4999, 0.591], ["C", 0.0003, 0.8332, 0.591], ["C", 0.999, 0.3311, 0.5899], ["Si", 0.1659, 0.666, 0.549], ["Si", 0.3332, 0.0003, 0.5495], ["Si", 0.1661, 0.1661, 0.5495], ["Si", 0.3331, 0.4999, 0.5486], ["Si", 0.5005, 0.8345, 0.5491], ["Si", 0.4995, 0.3335, 0.5494], ["Si", 0.6666, 0.6666, 0.5495], ["Si", 0.8335, 0.9992, 0.5493], ["Si", 0.6667, 0.1665, 0.5497], ["Si", 0.8331, 0.5, 0.5492], ["Si", 1.0, 0.8334, 0.5493], ["Si", 0.9997, 0.3328, 0.5487], ["C", 0.1667, 0.5, 0.5353], ["C", 0.3333, 0.8333, 0.5353], ["C", 0.1667, 1.0, 0.5353], ["C", 0.3333, 0.3333, 0.5353], ["C", 0.5, 0.6667, 0.5353], ["C", 0.5, 0.1667, 0.5353], ["C", 0.6667, 0.5, 0.5353], ["C", 0.8333, 0.8333, 0.5353], ["C", 0.6667, 1.0, 0.5353], ["C", 0.8333, 0.3333, 0.5353], ["C", 0.0, 0.6667, 0.5353], ["C", 0.0, 0.1667, 0.5353], ["Si", 0.1667, 0.5, 0.4935], ["Si", 0.3333, 0.8333, 0.4935], ["Si", 0.1667, 1.0, 0.4935], ["Si", 0.3333, 0.3333, 0.4935], ["Si", 0.5, 0.6667, 0.4935], ["Si", 0.5, 0.1667, 0.4935], ["Si", 0.6667, 0.5, 0.4935], ["Si", 0.8333, 0.8333, 0.4935], ["Si", 0.6667, 1.0, 0.4935], ["Si", 0.8333, 0.3333, 0.4935], ["Si", 0.0, 0.6667, 0.4935], ["Si", 0.0, 0.1667, 0.4935], ["C", 0.1667, 0.6667, 0.4796], ["C", 0.3333, 0.0, 0.4796], ["C", 0.1667, 0.1667, 0.4796], ["C", 0.3333, 0.5, 0.4796], ["C", 0.5, 0.8333, 0.4796], ["C", 0.5, 0.3333, 0.4796], ["C", 0.6667, 0.6667, 0.4796], ["C", 0.8333, 0.0, 0.4796], ["C", 0.6667, 0.1667, 0.4796], ["C", 0.8333, 0.5, 0.4796], ["C", 0.0, 0.8333, 0.4796], ["C", 0.0, 0.3333, 0.4796], ["Si", 0.1667, 0.6667, 0.438], ["Si", 0.3333, 0.0, 0.438], ["Si", 0.1667, 0.1667, 0.438], ["Si", 0.3333, 0.5, 0.438], ["Si", 0.5, 0.8333, 0.438], ["Si", 0.5, 0.3333, 0.438], ["Si", 0.6667, 0.6667, 0.438], ["Si", 0.8333, 0.0, 0.438], ["Si", 0.6667, 0.1667, 0.438], ["Si", 0.8333, 0.5, 0.438], ["Si", 0.0, 0.8333, 0.438], ["Si", 0.0, 0.3333, 0.438], ["C", 1.0, 0.5, 0.4242], ["C", 0.1667, 0.8333, 0.4242], ["C", 0.0, 0.0, 0.4242], ["C", 0.1667, 0.3333, 0.4242], ["C", 0.3333, 0.6667, 0.4242], ["C", 0.3333, 0.1667, 0.4242], ["C", 0.5, 0.5, 0.4242], ["C", 0.6667, 0.8333, 0.4242], ["C", 0.5, 1.0, 0.4242], ["C", 0.6667, 0.3333, 0.4242], ["C", 0.8333, 0.6667, 0.4242], ["C", 0.8333, 0.1667, 0.4242], ["Si", 1.0, 0.5, 0.3824], ["Si", 0.1667, 0.8333, 0.3824], ["Si", 0.0, 0.0, 0.3824], ["Si", 0.1667, 0.3333, 0.3824], ["Si", 0.3333, 0.6667, 0.3824], ["Si", 0.3333, 0.1667, 0.3824], ["Si", 0.5, 0.5, 0.3824], ["Si", 0.6667, 0.8333, 0.3824], ["Si", 0.5, 1.0, 0.3824], ["Si", 0.6667, 0.3333, 0.3824], ["Si", 0.8333, 0.6667, 0.3824], ["Si", 0.8333, 0.1667, 0.3824], ["C", 0.1667, 0.6667, 0.3685], ["C", 0.3333, 0.0, 0.3685], ["C", 0.1667, 0.1667, 0.3685], ["C", 0.3333, 0.5, 0.3685], ["C", 0.5, 0.8333, 0.3685], ["C", 0.5, 0.3333, 0.3685], ["C", 0.6667, 0.6667, 0.3685], ["C", 0.8333, 0.0, 0.3685], ["C", 0.6667, 0.1667, 0.3685], ["C", 0.8333, 0.5, 0.3685], ["C", 0.0, 0.8333, 0.3685], ["C", 0.0, 0.3333, 0.3685], ["H", 0.1667, 0.6667, 0.3449], ["H", 0.3333, 0.0, 0.3449], ["H", 0.1667, 0.1667, 0.3449], ["H", 0.3333, 0.5, 0.3449], ["H", 0.5, 0.8333, 0.3449], ["H", 0.5, 0.3333, 0.3449], ["H", 0.6667, 0.6667, 0.3449], ["H", 0.8333, 0.0, 0.3449], ["H", 0.6667, 0.1667, 0.3449], ["H", 0.8333, 0.5, 0.3449], ["H", 0.0, 0.8333, 0.3449], ["H", 0.0, 0.3333, 0.3449], ["Si", 0.9937, 0.4921, 0.0004], ["Si", 0.1599, 0.8278, 0.999], ["Si", 0.0002, 0.0014, 0.9986], ["Si", 0.1716, 0.3406, 0.9996], ["Si", 0.3307, 0.6746, 0.0004], ["Si", 0.3342, 0.1633, 0.9982], ["Si", 0.5007, 0.4998, 0.0002], ["Si", 0.6606, 0.8281, 0.9994], ["Si", 0.5124, 0.0065, 0.0009], ["Si", 0.6661, 0.3353, 0.0016], ["Si", 0.8333, 0.6654, 0.9999], ["Si", 0.8395, 0.166, 0.0002], ["C", 0.1604, 0.6633, 0.0138], ["C", 0.3346, 0.9966, 0.012], ["C", 0.1687, 0.1682, 0.0121], ["C", 0.3366, 0.5069, 0.0133], ["C", 0.5008, 0.8356, 0.0143], ["C", 0.4968, 0.3311, 0.0139], ["C", 0.6668, 0.6654, 0.0137], ["C", 0.8313, 0.996, 0.0131], ["C", 0.6743, 0.172, 0.0145], ["C", 0.8325, 0.5005, 0.0145], ["C", 0.9994, 0.8351, 0.0132], ["C", 0.0026, 0.332, 0.0145], ["Si", 0.1651, 0.6658, 0.0554], ["Si", 0.3332, 0.9989, 0.0548], ["Si", 0.167, 0.1668, 0.0547], ["Si", 0.3339, 0.5014, 0.0552], ["Si", 0.5002, 0.8336, 0.0557], ["Si", 0.4989, 0.3327, 0.0555], ["Si", 0.6667, 0.6664, 0.0553], ["Si", 0.8328, 0.9988, 0.0551], ["Si", 0.6685, 0.1677, 0.0558], ["Si", 0.8332, 0.5003, 0.0558], ["Si", 0.9998, 0.8337, 0.0551], ["Si", 0.0004, 0.3329, 0.0556], ["C", 0.1667, 0.5, 0.0693], ["C", 0.3333, 0.8333, 0.0693], ["C", 0.1667, 1.0, 0.0693], ["C", 0.3333, 0.3333, 0.0693], ["C", 0.5, 0.6667, 0.0693], ["C", 0.5, 0.1667, 0.0693], ["C", 0.6667, 0.5, 0.0693], ["C", 0.8333, 0.8333, 0.0693], ["C", 0.6667, 1.0, 0.0693], ["C", 0.8333, 0.3333, 0.0693], ["C", 0.0, 0.6667, 0.0693], ["C", 0.0, 0.1667, 0.0693], ["Si", 0.1667, 0.5, 0.1111], ["Si", 0.3333, 0.8333, 0.1111], ["Si", 0.1667, 1.0, 0.1111], ["Si", 0.3333, 0.3333, 0.1111], ["Si", 0.5, 0.6667, 0.1111], ["Si", 0.5, 0.1667, 0.1111], ["Si", 0.6667, 0.5, 0.1111], ["Si", 0.8333, 0.8333, 0.1111], ["Si", 0.6667, 1.0, 0.1111], ["Si", 0.8333, 0.3333, 0.1111], ["Si", 0.0, 0.6667, 0.1111], ["Si", 0.0, 0.1667, 0.1111], ["C", 0.1667, 0.6667, 0.125], ["C", 0.3333, 0.0, 0.125], ["C", 0.1667, 0.1667, 0.125], ["C", 0.3333, 0.5, 0.125], ["C", 0.5, 0.8333, 0.125], ["C", 0.5, 0.3333, 0.125], ["C", 0.6667, 0.6667, 0.125], ["C", 0.8333, 0.0, 0.125], ["C", 0.6667, 0.1667, 0.125], ["C", 0.8333, 0.5, 0.125], ["C", 0.0, 0.8333, 0.125], ["C", 0.0, 0.3333, 0.125], ["Si", 0.1667, 0.6667, 0.1667], ["Si", 0.3333, 0.0, 0.1667], ["Si", 0.1667, 0.1667, 0.1667], ["Si", 0.3333, 0.5, 0.1667], ["Si", 0.5, 0.8333, 0.1667], ["Si", 0.5, 0.3333, 0.1667], ["Si", 0.6667, 0.6667, 0.1667], ["Si", 0.8333, 0.0, 0.1667], ["Si", 0.6667, 0.1667, 0.1667], ["Si", 0.8333, 0.5, 0.1667], ["Si", 0.0, 0.8333, 0.1667], ["Si", 0.0, 0.3333, 0.1667], ["C", 1.0, 0.5, 0.1804], ["C", 0.1667, 0.8333, 0.1804], ["C", 0.0, 0.0, 0.1804], ["C", 0.1667, 0.3333, 0.1804], ["C", 0.3333, 0.6667, 0.1804], ["C", 0.3333, 0.1667, 0.1804], ["C", 0.5, 0.5, 0.1804], ["C", 0.6667, 0.8333, 0.1804], ["C", 0.5, 1.0, 0.1804], ["C", 0.6667, 0.3333, 0.1804], ["C", 0.8333, 0.6667, 0.1804], ["C", 0.8333, 0.1667, 0.1804], ["Si", 1.0, 0.5, 0.2222], ["Si", 0.1667, 0.8333, 0.2222], ["Si", 0.0, 0.0, 0.2222], ["Si", 0.1667, 0.3333, 0.2222], ["Si", 0.3333, 0.6667, 0.2222], ["Si", 0.3333, 0.1667, 0.2222], ["Si", 0.5, 0.5, 0.2222], ["Si", 0.6667, 0.8333, 0.2222], ["Si", 0.5, 1.0, 0.2222], ["Si", 0.6667, 0.3333, 0.2222], ["Si", 0.8333, 0.6667, 0.2222], ["Si", 0.8333, 0.1667, 0.2222], ["C", 0.1667, 0.6667, 0.2361], ["C", 0.3333, 0.0, 0.2361], ["C", 0.1667, 0.1667, 0.2361], ["C", 0.3333, 0.5, 0.2361], ["C", 0.5, 0.8333, 0.2361], ["C", 0.5, 0.3333, 0.2361], ["C", 0.6667, 0.6667, 0.2361], ["C", 0.8333, 0.0, 0.2361], ["C", 0.6667, 0.1667, 0.2361], ["C", 0.8333, 0.5, 0.2361], ["C", 0.0, 0.8333, 0.2361], ["C", 0.0, 0.3333, 0.2361], ["H", 0.1667, 0.6667, 0.2597], ["H", 0.3333, 0.0, 0.2597], ["H", 0.1667, 0.1667, 0.2597], ["H", 0.3333, 0.5, 0.2597], ["H", 0.5, 0.8333, 0.2597], ["H", 0.5, 0.3333, 0.2597], ["H", 0.6667, 0.6667, 0.2597], ["H", 0.8333, 0.0, 0.2597], ["H", 0.6667, 0.1667, 0.2597], ["H", 0.8333, 0.5, 0.2597], ["H", 0.0, 0.8333, 0.2597], ["H", 0.0, 0.3333, 0.2597], ["O", 0.3104, 0.5664, 0.7539], ["O", 0.8607, 0.9957, 0.9015], ["O", 0.343, 0.6739, 0.6387], ["Dy", 0.2345, 0.9658, 0.8058], ["La", 0.396, 0.5922, 0.9322], ["O", 0.0866, 0.8108, 0.7729], ["O", 0.3334, 0.1751, 0.6421], ["O", 0.5951, 0.0062, 0.8495], ["O", 0.0781, 0.196, 0.8577], ["O", 0.4883, 0.1562, 0.6987], ["O", 0.3282, 0.8101, 0.8157], ["O", 0.8554, 0.1662, 0.9638], ["O", 0.9234, 0.7672, 0.8983], ["Dy", 0.2818, 0.7837, 0.864], ["O", 0.4851, 0.1564, 0.808], ["O", 0.1808, 0.3586, 0.9637], ["O", 0.6147, 0.6709, 0.9026], ["O", 0.4286, 0.8099, 0.9004], ["Dy", 0.5284, 0.3982, 0.803], ["Dy", 0.496, 0.8345, 0.6718], ["O", 0.5269, 0.6503, 0.6947], ["La", 0.7249, 0.2103, 0.6732], ["La", 0.5312, 0.3933, 0.6773], ["O", 0.8508, 0.1593, 0.6406], ["O", 0.2894, 0.3297, 0.8072], ["Dy", 0.5841, 0.2065, 0.8603], ["O", 0.5314, 0.154, 0.9077], ["O", 0.7288, 0.941, 0.7815], ["Dy", 0.009, 0.3991, 0.8645], ["La", 0.3073, 0.5763, 0.8068], ["La", 0.9799, 0.6114, 0.9287], ["Dy", 0.8602, 0.3962, 0.7946], ["Dy", 0.0389, 0.2017, 0.933], ["Dy", 0.293, 0.0033, 0.671], ["O", 0.0444, 0.1608, 0.7595], ["O", 0.6515, 0.9692, 0.707], ["O", 0.2185, 0.9539, 0.8566], ["O", 0.264, 0.3117, 0.6954], ["O", 0.7725, 0.5491, 0.6968], ["O", 0.9446, 0.317, 0.9084], ["O", 0.5408, 0.3776, 0.7511], ["La", 0.1918, 0.7108, 0.7435], ["O", 0.6425, 0.8091, 0.9634], ["O", 0.5482, 0.0297, 0.9649], ["Dy", 0.7761, 0.5534, 0.745], ["O", 0.4921, 0.003, 0.6435], ["O", 0.0486, 0.3924, 0.8114], ["O", 0.7692, 0.7975, 0.8489], ["Dy", 0.4919, 0.1399, 0.7472], ["O", 0.1657, 0.8265, 0.6408], ["Dy", 0.0023, 0.9505, 0.866], ["Dy", 0.5708, 0.9968, 0.8012], ["O", 0.4799, 0.5017, 0.6408], ["O", 0.5298, 0.3906, 0.8526], ["O", 0.7988, 0.3436, 0.8431], ["La", 0.5564, 0.7557, 0.7443], ["O", 0.6587, 0.336, 0.9655], ["La", 0.0121, 0.6343, 0.6736], ["O", 0.0771, 0.616, 0.8788], ["O", 0.9922, 0.4806, 0.6401], ["O", 0.2768, 0.1014, 0.7592], ["Dy", 0.0548, 0.186, 0.8084], ["O", 0.9403, 0.006, 0.706], ["O", 0.8378, 0.6668, 0.9636], ["O", 0.5452, 0.6239, 0.7946], ["O", 0.7649, 0.5455, 0.7968], ["O", 0.1461, 0.8169, 0.9625], ["O", 0.6608, 0.3404, 0.6413], ["Dy", 0.3079, 0.3526, 0.864], ["O", 0.7302, 0.4423, 0.9081], ["O", 0.1226, 0.8629, 0.7054], ["O", 0.3278, 0.7019, 0.9645], ["Dy", 0.7275, 0.5911, 0.8761], ["O", 0.9943, 0.9913, 0.6425], ["La", 0.2837, 0.3296, 0.7457], ["Dy", 0.0347, 0.1751, 0.6713], ["O", 0.9263, 0.2663, 0.7005], ["O", 0.9699, 0.4682, 0.9648], ["Dy", 0.6515, 0.8768, 0.8794], ["Dy", 0.7438, 0.2431, 0.9356], ["La", 0.7957, 0.7965, 0.6776], ["O", 0.4992, 0.4939, 0.9637], ["O", 0.1685, 0.3464, 0.6396], ["Dy", 0.4977, 0.3324, 0.9336], ["O", 0.307, 0.3376, 0.9103], ["O", 0.2781, 0.5366, 0.8579], ["O", 0.3446, 0.1556, 0.9617], ["O", 0.9539, 0.5138, 0.7521], ["Dy", 0.7905, 0.7799, 0.8002], ["Dy", 0.0495, 0.9492, 0.7421], ["Dy", 0.3002, 0.514, 0.6719], ["O", 0.7168, 0.1982, 0.7681], ["Dy", 0.8402, 0.1133, 0.7375], ["O", 0.8449, 0.6715, 0.6413], ["Dy", 0.8156, 0.8241, 0.9368], ["La", 0.3609, 0.9408, 0.9368], ["O", 0.4387, 0.9098, 0.7587], ["O", 0.2726, 0.6956, 0.694], ["O", 0.662, 0.838, 0.6416], ["O", 0.9947, 0.0057, 0.9618], ["O", 0.8021, 0.7674, 0.7476], ["O", 0.0198, 0.9655, 0.8149]]}, "definitions": "The barrier for holes is the channel's valence edge less the insulator's, and that for electrons is the insulator's conduction edge less the channel's. By our own rule, the glass's valence edge passes over one filled level for every 20 anions, which in oxides usually puts it 0.2 to 0.7 eV under the highest, and with nitrogen can put it further. Its conduction edge passes over up to as many empty levels that are spread over fewer than ten atoms.", "notes_on_the_results": {"caveats": ["Half or more of this design's stacks partly crystallised, so its mean barriers aren't those of a wholly amorphous insulator."]}, "run_times": ["r²SCAN and HSE06 on the channel's crystal in our DFT code (8 atoms): 8 s on 16 vCPUs (Intel Xeon).", "melt, quench and vibrations of the glass with PET-MAD, 6 runs (100 atoms): 828 to 2,396 s each on 4 vCPUs (AMD EPYC, Intel Xeon).", "r²SCAN relaxation of the glass in our DFT code, 6 runs (100 atoms): 415 to 586 s each on 16 vCPUs (AMD EPYC, Intel Xeon).", "levels of the glass in our DFT code, once with HSE06 and twice with dielectric-dependent PBE0, 6 runs (100 atoms): 268 to 704 s each on 16 vCPUs (AMD EPYC, Intel Xeon).", "melt and quench of the insulator on the channel with PET-MAD, 10 runs (270 atoms): 791 to 1,910 s each on 16 vCPUs (AMD EPYC, Intel Xeon).", "r²SCAN relaxation of the stack in our DFT code, 10 runs (366 atoms): 298 to 486 s each on 16 vCPUs (AMD EPYC, Intel Xeon)."]}